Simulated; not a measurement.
{"formula": "Cs2Ag2CdCl6", "space_group": "R-3m", "property": "relaxed structure and formation energy", "method": {"name": "r²SCAN+rVV10", "program": "dft"}, "notes": ["A learned potential took the relaxation's first steps, and DFT finished it. No distortion of lower symmetry was looked for, except any that an order of spins or orbitals brings, so the crystal may be unstable against one.", "The hull is built from a list of measured and predicted phases of these elements, in the same method. Most of those were relaxed by a learned potential and then loosely by DFT, which in a few left the potential's cell as it was.", "In our tests the cohesive energies of 22 transition metals missed by 0.4 eV per atom on average, and a compound carries its elements' errors in proportion.", "The formation energy is relative to bcc Cs, fcc Ag, hcp Cd and Cl₂ molecules.", "Our list of phases has no other structure of this formula, so none was compared.", "r²SCAN+rVV10 puts Cu's and Ag's filled d levels too high, so such a compound's gap is typically 1 to 2 eV too narrow, and can close."], "values": {"formation_energy_eV_per_atom": -1.459, "energy_above_hull_meV_per_atom": 64, "cohesive_energy_eV_per_atom": 3.01, "band_gap_eV": 2.36, "gap_is_direct": true, "least_direct_gap_eV": 2.36, "density_g_per_cm3": 4.04, "volume_Å3_per_atom": 30.13, "magnetic_order": "none", "dimensions_of_bonding": 3, "is_polar": false, "nearest_neighbours_Å": {"Ag–Cl": 2.45, "Cd–Cl": 2.61, "Cs–Cl": 3.52}, "neighbours": {"Cs": "9 Cl (3 at 3.52 and 6 at 3.89 Å) and 1 Ag at 3.60 Å [3 more Cl at 4.25 Å]", "Ag": "3 Cl at 2.45 Å and 1 Ag at 2.84 Å [AgCl₃ trigonal plane]", "Cd": "6 Cl at 2.61 Å [CdCl₆ octahedron, angles 85 to 95°]", "Cl": "1 Ag at 2.45 Å, 1 Cd at 2.61 Å (Ag–Cl–Cd 144°) and 3 Cs (1 at 3.52 and 2 at 3.89 Å)"}, "lowest_mixture_of_other_formulas": [{"formula": "Cs3Cd2Cl7", "space_group": "I4/mmm", "share_of_atoms": 0.545, "formation_energy_eV_per_atom": -1.95, "structure_is_from": "Alexandria"}, {"formula": "AgCl", "space_group": "Fm-3m", "share_of_atoms": 0.273, "formation_energy_eV_per_atom": -0.673, "structure_is_from": "the Materials Project"}, {"formula": "CsAgCl2", "space_group": "Cmcm", "share_of_atoms": 0.182, "formation_energy_eV_per_atom": -1.518, "structure_is_from": "the Materials Project"}], "energy_above_that_mixture_meV_per_atom": 64}, "structure": {"cell": {"a": 7.761, "c": 19.059}, "sites": [["Cs", "6c", 0, 0, 0.2367], ["Ag", "6c", 0, 0, 0.4255], ["Cd", "3a", 0, 0, 0], ["Cl", "18h", 0.1511, 0.8489, 0.0859]], "relaxed_in": "r²SCAN+rVV10", "before_relaxation": {"source": "a calculated one from the Alexandria database", "space_group": "R-3m", "cell": {"a": 7.886, "c": 20.064}, "sites": [["Cs", "6c", 0, 0, 0.2302], ["Ag", "6c", 0, 0, 0.4247], ["Cd", "3a", 0, 0, 0], ["Cl", "18h", 0.1514, 0.8486, 0.0837]]}}, "notes_on_the_results": {"notes": ["Through its 3 Cl, Ag shares corners with 3 Cd. Through its 6 Cl, Cd shares corners with 6 Ag. That count leaves out Cs.", "No moments survive from a start with parallel spins.", "The band gap is direct, at Γ."], "on_the_method": {"known_error": "On compounds with a large volume per atom in our tests, it missed measured formation enthalpies by 0.06 eV per atom and volumes by 1.7% on average. Its competing phases and elements may have used any of our builds. Put on one zero, their energies agreed within 0.13 meV per atom in nine of ten, but about one magnetic run in fifty ended in another state."}}, "run_times": {"relaxation_and_ground_state": ["The learned potential PET-MAD, first guess at the structure, which DFT may not use (11 atoms): 16 s on 4 vCPUs (Intel Xeon).", "r²SCAN+rVV10 single point, 2 runs (11 atoms): 10 s (5×5×5 k-mesh) and 14 s (3×3×3 k-mesh, spin-polarised) on 4 vCPUs (Intel Xeon).", "r²SCAN+rVV10 relaxation (11 atoms, 3×3×3 k-mesh, 5 steps): 17 s on 4 vCPUs (Intel Xeon).", "r²SCAN+rVV10 single point with band energies, 2 runs (11 atoms, 3×3×3 k-mesh): 6 s (bands at 3 k-points) and 20 s (bands at 39 k-points) on 4 vCPUs (Intel Xeon).", "Together these used 5.5 vCPU-minutes."]}}